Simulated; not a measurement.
{"formula": "Sr4Cu3Si", "space_group": "Pmm2", "property": "magnetic ground state among collinear orders", "method": {"name": "r²SCAN", "program": "dft", "known_error": "On metals with no moment on V to Ni or in an f shell in our tests, it told rightly whether a magnet has a net moment or is an antiferromagnet in 4 of 7, gave moments to 7 of 18 that have no magnetic order, and made weak magnets' moments several times too large. Its competing phases and elements may have used any of our builds. Put on one zero, their energies agreed within 0.13 meV per atom in nine of ten, but about one magnetic run in fifty ended in another state."}, "notes": ["The moments are spins alone, and a site's is that within a sphere whose radius is about 0.4 of its atom's shortest bond.", "A label such as Sr3 counts that element's sites, in the structure's order.", "This is the lowest state found from two collinear starts."], "caution": "Some of these results are doubtful; see the notes after them.", "values": {"magnetic_order": "ferromagnetic", "kind_of_order_is_decided_in_this_method": false, "net_moment_μB_per_formula_unit": 0.34, "magnetisation_T": 0.018, "site_moments_μB": {"Sr3": 0.03}, "spin_polarisation_at_fermi_level_percent": -10}, "structure": {"cell": {"a": 4.378, "b": 4.672, "c": 11.058}, "sites": [["Sr", "1a", 0, 0, 0], ["Sr", "1b", 0, 0.5, 0.4991], ["Sr", "1c", 0.5, 0, 0.7159], ["Sr", "1d", 0.5, 0.5, 0.2134], ["Cu", "1a", 0, 0, 0.3077], ["Cu", "1b", 0, 0.5, 0.8207], ["Cu", "1c", 0.5, 0, 0.4067], ["Si", "1d", 0.5, 0.5, 0.9069]], "relaxed_in": "r²SCAN", "starting_structure": "a calculated one from the Alexandria database"}, "ground_state": {"method": "r²SCAN", "program": "dft", "energy_above_hull_meV_per_atom": 57}, "notes_on_the_results": {"notes": ["The polarisation is averaged over about 0.1 eV, and is negative since it favours the minority spin.", "The magnetic order is undecided, since no order with opposed spins was tried. The values are for parallel spins. DFT often gives a metal weak moments that the real one lacks, so this one's may not be real."]}}